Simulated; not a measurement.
{"formula": "Y2BiH3", "space_group": "C2/m", "property": "refractive index and optical absorption", "method": {"name": "r²SCAN by independent particles, moved to HSE06's gap, without excitons, local fields, phonons or spin–orbit coupling", "program": "dft", "known_error": "In our tests on 54 crystals with direct gaps over 1.2 eV, it missed the refractive index measured below the gap by 3% on average, while Abbe numbers were about a quarter too high, and absorption near the edge was often only half the measured."}, "notes": ["If p, d or f levels of Bi form a band edge, spin–orbit coupling mixes them, which can brighten a weak or forbidden transition, though not one that parity forbids, and can shrink the spread between polarisations.", "Coordinates of k are in the reciprocal axes of the conventional cell.", "The remaining notes are on the crystal's structure and ground state.", "Without spin–orbit coupling, the gap in r²SCAN of a compound of Pb, Bi or Po can be far wider than the real one, as it is in PbTe and Bi₂Te₃.", "With spin–orbit coupling a gap in r²SCAN is usually too narrow, so it needn't be nearer the real one than the gap without."], "caution": "Some of these results are doubtful; see the notes after them.", "structure": {"cell": {"a": 14.912, "b": 3.933, "c": 7.237, "beta": 114.61}, "sites": [["Y", "4i", 0.03, 0, 0.2717], ["Y", "4i", 0.3009, 0, 0.3245], ["Bi", "4i", 0.3658, 0, 0.9546], ["H", "4i", 0.0931, 0, 0.6211], ["H", "4i", 0.1923, 0, 0.4716], ["H", "4i", 0.436, 0, 0.5905]], "relaxed_in": "r²SCAN", "starting_structure": "a calculated one from the Alexandria database"}, "values": {"refractive_index_at_long_wavelengths": 3.93, "electronic_permittivity": 15.4, "refractive_index_at_589_nm": 3.71, "refractive_index_at_589_nm_by_polarisation": {"along b": 3.08, "nearly perpendicular to the bc plane": 3.59, "at 3° from c": 4.38}, "birefringence_at_long_wavelengths": 0.402, "birefringence_at_589_nm": 1.309, "abbe_number": null, "onset_of_direct_absorption_at_1_per_μm_eV": 0.65, "onset_above_band_gap_eV": 0.35, "onset_of_direct_absorption_at_10_per_μm_eV": 1.28, "direct_absorption_at_589_nm_per_μm": 33, "efficiency_of_an_ideal_solar_cell_0.5_μm_thick_by_direct_absorption_percent": 4.4}, "ground_state": {"method": "r²SCAN", "program": "dft", "energy_above_hull_meV_per_atom": 28, "magnetic_order": "none"}, "notes_on_the_results": {"notes": ["Every transition is moved up by 0.18 eV, which makes the least direct gap 0.60 eV, as in HSE06. The band gap in HSE06 is 0.30 eV, and without phonons nothing is absorbed between the two.", "The transition across r²SCAN's least direct gap, at a point near k = (0, 0.08, 0), is weak: its Kane energy 2|p|²/m is 0.73 eV, as a mean over polarisations. The first transition at that point whose mean Kane energy is 1 eV or more lies 1.40 eV higher.", "Some polarisation reaches 1 per μm at 0.61 eV, and at 0.83 eV all of them do, a spread of 0.23 eV. The first polarisation lies at 52° from c and the last along b, 90° apart.", "Up to 8 eV, the mean ε₂, smoothed by 0.1 eV, has peaks of 13 at 2.3 eV and 12 at 3.3 eV.", "Light of 589 nm lies above the direct gap, so the index there is the real part of a complex one, which we haven't tested and which can change fast with the wavelength. The mean index doesn't rise from 656 nm to 486, where it is 3.93 and 3.16, so it has no Abbe number.", "Sunlight (AM1.5G) offers 68.9 mA/cm² above the band gap of 0.30 eV, of which a film 500 nm thick on a mirror, with no reflection at its front, absorbs 60.6 by direct transitions. With only the radiative loss of a perfect absorber with that gap, a film's efficiency would be 4.4%.", "Spin–orbit coupling, which is left out, narrows the least direct gap by 0.19 eV, and may move the onsets by as much. A solar cell's efficiency could be far from this one.", "Spin–orbit coupling may invert these bands, which would make this spectrum's edge false.", "The onsets share the error of HSE06's gap. In our tests on 27 semiconductors to which it gave under 1 eV, HSE06 missed the measured gap by 0.2 eV on average."]}, "run_times": {"this_property": ["HSE06 single point with band energies, 3 runs (12 atoms, 80 k-points): from 20 s (bands at 7 k-points) to 30 s (bands at 14 k-points) on 16 vCPUs (Intel Xeon), summing to 70 s.", "r²SCAN single point with independent-particle optics (12 atoms, 200 k-points, 100-point k-mesh for the optics, 100 bands, k·p interpolation between the k-points): 84 s on 4 vCPUs (Intel Xeon).", "r²SCAN single point with independent-particle optics (12 atoms, 200 k-points, 1 k-point for the optics, 35 empty bands): 34 s on 4 vCPUs (Intel Xeon).", "Together these used 27 vCPU-minutes."]}}